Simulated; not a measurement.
{"formula": "LaNi10Si2", "space_group": "P4/nmm", "property": "electric field gradients and quadrupole couplings", "method": {"name": "r²SCAN", "program": "our DFT code", "known_error": "In our tests on 74 crystals, none a known magnet or with a U, 83 quadrupole couplings lay typically 10% from the measured ones, but small ones can be far off, and in four salts with nearly degenerate d orbitals Fe's Mössbauer splittings were mostly 1.6 to 3 times too large."}, "notes": ["The gradients are for atoms at rest. Vzz is the tensor's principal value of largest size. A coupling is the size of eQVzz/h, for the isotope's tabulated quadrupole moment Q (Stone, IAEA, INDC(NDS)-0833, 2021). A site's number counts its element's sites in the structure's order.", "The gradients are those of the magnetic state, whose order, uneven filling of the orbitals or slight distortion can give a site a gradient or an asymmetry that the structure's symmetry forbids. Where it makes a site's atoms differ, the largest is given. An NQR line leaves out the hyperfine field of that order, which would split it."], "caution": "Some of these results are doubtful; see the notes after them.", "values": {"sites": {"La": {"Vzz_1e21_V_per_m2": 0.97, "asymmetry": 0.0, "Vzz_axis": "along c", "isotope": "139La", "quadrupole_coupling_size_MHz": 4.85, "highest_NQR_line_MHz": 1.04}, "Ni1": {"Vzz_1e21_V_per_m2": 3.03, "asymmetry": 0.74, "isotope": "61Ni", "quadrupole_coupling_size_MHz": 11.9, "highest_NQR_line_MHz": 6.46}, "Ni2": {"Vzz_1e21_V_per_m2": 0.84, "asymmetry": 0.63, "isotope": "61Ni", "quadrupole_coupling_size_MHz": 3.28, "highest_NQR_line_MHz": 1.74}, "Ni3": {"Vzz_1e21_V_per_m2": 1.85, "asymmetry": 0.04, "isotope": "61Ni", "quadrupole_coupling_size_MHz": 7.25, "highest_NQR_line_MHz": 3.63}, "Si": {"Vzz_1e21_V_per_m2": -2.95, "asymmetry": 0.28}}}, "structure": {"origin_choice": 2, "cell": {"a": 8.235, "c": 4.651}, "sites": [["La", "2c", 0.25, 0.25, 0.2062], ["Ni", "4d", 0, 0, 0], ["Ni", "8i", 0.25, 0.015, 0.7227], ["Ni", "8i", 0.25, 0.6061, 0.2314], ["Si", "4e", 0, 0, 0.5]], "relaxed_in": "r²SCAN", "starting_structure": "a guess, made by putting other elements into another crystal's structure, and relaxing or resizing it with learned potentials"}, "ground_state": {"method": "r²SCAN", "program": "our DFT code", "energy_above_hull_meV_per_atom": 42, "magnetic_order": "antiferromagnetic", "kind_of_order_is_decided_in_this_method": false}, "notes_on_the_results": {"notes": ["The gradient at Ni1, Ni2 and Ni3 is less sure than the known error says. In our repeats of gradients over 0.3 × 10²¹ V/m² that passed our other checks, our DFT code's and VASP's sizes differed by over a quarter at 17 of 48 sites of Ni and 12 of 44 of Ir, against 4% of all others.", "At Ni1, Ni2, Ni3 and Si, a coarser mesh of k-points may change the gradient by up to a quarter, or by 0.04 × 10²¹ V/m² where it is small.", "The remaining notes are on the crystal's structure and ground state.", "The magnetic order is undecided, since the lowest states are too close to rank with confidence. DFT often gives a metal weak moments that the real one lacks, so this one's may not be real."]}, "run_times": {"this_property": ["Our DFT code, r²SCAN single point with electric field gradients, 2 runs (26 atoms, spin-polarised): 2.2 min (160 k-points) and 4.0 min (350 k-points) on 16 vCPUs (Intel Xeon)."]}}